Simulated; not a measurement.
{"formula": "SnSe", "space_group": "Fm-3m", "property": "vacancy", "of": {"defect": "Sn vacancy", "charge": 0}, "method": {"name": "r²SCAN+rVV10 supercell, relaxed in a fixed cell", "program": "dft", "known_error": "In 25 pure metals the vacancy's energy was 0.3 eV from the measured one on average and up to 1.1 eV off; no alloy or metallic compound was checked, and of magnetic compounds only two oxides, whose O vacancies were 0.3 and 0.9 eV too high."}, "notes": ["The values leave out spin–orbit coupling.", "The remaining notes are on the crystal's structure and ground state.", "A real form can lie above another if it is made at high pressure or temperature. DFT can also misrank two forms, as r²SCAN puts rutile above anatase, and hcp Co above bcc.", "The ground state's two gaps alone don't show whether spin–orbit coupling has inverted the bands."], "caution": "The crystal's structure or ground state is in some doubt; see the notes after the results.", "values": {"formation_energy_with_its_atom_put_in_its_element_eV": null, "element_as": null, "change_of_net_moment_muB": null}, "structure": {"cell": {"a": 5.982}, "sites": [["Sn", "4a", 0, 0, 0], ["Se", "4b", 0.5, 0.5, 0.5]], "relaxed_in": "r²SCAN+rVV10", "starting_structure": "a calculated one from the Materials Project"}, "ground_state": {"method": "r²SCAN+rVV10", "program": "dft", "energy_above_hull_meV_per_atom": 40, "magnetic_order": "none"}, "notes_on_the_results": {"notes": ["Its energy isn't settled. It seems to shift the Fermi level of so small a supercell, which can make its energy far too high. In a supercell of 64 atoms that repeats every 12.0 Å, the calculation gave 0.76 eV for the vacancy, against grey Sn (space group Fd-3m). A lone vacancy's energy in this crystal may be very different, so nothing here counts as a value. A learned potential (PET-OMat) gave DFT its first guess.", "The remaining notes are on the crystal's structure and ground state.", "The crystal lies 40 meV per atom above another structure of this formula, one from the Materials Project in space group Pnma.", "The ground state's bands, in r²SCAN+rVV10, touch or overlap only slightly, and that functional can close a real gap."]}, "run_times": {"this_property": ["The learned potential PET-OMat, relaxations of a supercell with a vacancy (63 atoms, 1 defect position): 27 s on 16 vCPUs (Intel Xeon).", "r²SCAN+rVV10 relaxation in a fixed cell, 2 runs (2×2×2 k-mesh, 4 steps): 39 s (64 atoms) and 49 s (63 atoms) on 16 vCPUs (AMD EPYC).", "r²SCAN+rVV10 single point, 4 runs (63 atoms): from 25 s (2×2×2 k-mesh) to 50 s (2×2×2 k-mesh, spin-polarised) on 16 vCPUs, summing to 2.8 min.", "r²SCAN+rVV10 single point, 2 runs (2 atoms): 5 s (1,024 k-points) and 5 s (256 k-points) on 4 vCPUs (AMD EPYC).", "Together these used 76 vCPU-minutes.", "Its runs, timed or not, include those on the perfect crystal, but not any shared ones behind its element's energy."]}}